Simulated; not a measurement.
{"material": "amorphous Si oxynitride with 56% N", "nominal_atomic_percent": {"N": 34.15, "O": 26.83, "Si": 39.02}, "how_its_cells_were_made": "The learned potential PET-MAD-S 1.6 cooled 6 melts of about 100 atoms (starting temperature 3900 to 4200 K) at 87 to 92 K/ps, with its pressure corrected to DFT's, to 45% of their starting temperature, and then to 300 K in a few ps. VASP, in r²SCAN+rVV10 without spin, then relaxed each glass's atoms and volume at 0 K. Springs kept the hot anions from pairing. So fast a quench leaves more disorder than a real glass has, and the composition may really crystallise or unmix.", "cell": "Number 3 of 6. One cell's values scatter about the glass's.", "atoms_in_the_cell": {"N": 34, "O": 27, "Si": 39}, "structure": {"method": "A learned potential's quench, last relaxed in r²SCAN+rVV10 by our DFT code.", "cubic_cell_side_angstrom": 10.474, "positions_angstrom": {"N": [[8.2, 4.2, 5.77], [8.57, 2.7, 3.5], [2.16, 10.14, 10.26], [7.27, 4.05, 0.2], [0.39, 3.82, 7.17], [3.81, 7.01, 7.98], [5.48, 5.57, 9.8], [10.45, 8.11, 4.26], [9.55, 9.71, 2.14], [3.81, 4.18, 3.69], [7.64, 6.82, 5.13], [5.73, 6.17, 1.84], [5.34, 5.31, 5.97], [8.82, 8.14, 7.62], [3.97, 0.77, 8.28], [0.91, 4.82, 9.86], [3.38, 0.9, 1.99], [5.01, 8.23, 10.46], [0.72, 3.42, 3.87], [4.48, 8.69, 2.8], [7.59, 10.45, 3.63], [10.03, 10.25, 10.14], [0.24, 7.41, 0.63], [9.23, 5.39, 8.16], [0.98, 7.14, 8.44], [9.49, 5.64, 3.03], [9.59, 2.65, 9.4], [10.18, 6.26, 5.87], [4.86, 3.38, 1.14], [7.28, 9.53, 6.36], [9.95, 3.7, 1.3], [6.45, 4.39, 3.69], [1.57, 9.28, 2.11], [8.26, 1.5, 1.14]], "O": [[1.76, 6.03, 3.89], [8.37, 7.67, 2.78], [7.1, 1.66, 5.59], [2.68, 4.51, 5.88], [6.34, 7.22, 7.43], [7.06, 9.72, 9.17], [5.5, 0.62, 0.4], [4.6, 2.74, 6.23], [8.98, 0.54, 7.85], [2.07, 2.55, 0.19], [6.81, 8.99, 1.36], [2.84, 6.69, 10.38], [2.24, 9.33, 7.67], [0.55, 0.43, 4.12], [1.96, 4.59, 1.84], [1.89, 2.02, 5.79], [5.96, 1.7, 2.75], [4.67, 7.85, 5.52], [5.22, 10.35, 4.92], [2.14, 7.47, 5.99], [8.19, 6.53, 0.51], [9.73, 1.94, 5.68], [5.43, 2.96, 8.79], [0.6, 1.26, 1.59], [2.88, 9.68, 4.3], [2.89, 3.23, 8.06], [1.11, 1.09, 8.26]], "Si": [[2.11, 4.49, 3.47], [6.85, 5.17, 5.07], [9.58, 4.78, 6.55], [6.79, 0.13, 5.17], [4.96, 6.78, 6.73], [5.19, 4.5, 2.63], [10.29, 4.13, 8.75], [2.32, 7.76, 7.56], [4.31, 6.83, 9.62], [9.38, 6.72, 1.61], [5.6, 3.84, 10.09], [10.11, 1.03, 8.89], [7.99, 9.26, 2.53], [4.24, 4.11, 5.4], [8.34, 2.61, 5.21], [1.26, 6.47, 10.01], [9.68, 0.57, 1.11], [9.92, 6.9, 7.72], [2.48, 0.16, 8.59], [7.5, 7.83, 6.49], [4.88, 1.67, 1.54], [4.37, 9.06, 4.54], [2.08, 1.07, 0.86], [8.09, 9.7, 7.88], [0.62, 1.9, 4.8], [9.14, 6.89, 4.25], [0.83, 9.17, 0.49], [8.65, 3.04, 0.36], [1.13, 3.79, 0.72], [1.94, 3.34, 6.77], [0.35, 9.51, 3.32], [9.75, 3.89, 2.98], [3.09, 9.78, 2.64], [4.26, 2.31, 7.82], [5.33, 7.8, 1.65], [5.99, 9.65, 10.35], [7.58, 1.56, 2.74], [6.8, 5.69, 0.48], [1.05, 6.95, 4.98]]}}, "density": {"method": "The volume that VASP's r²SCAN+rVV10 gave after the learned potential's quench.", "known_error": "It was 4% from the measured density (root mean square) in 45 oxide glasses and dense films.", "g_per_cm3": 2.9}, "thermal_conductivity": {"method": "Calculated by the harmonic theory of Allen and Feldman, in r²SCAN+rVV10 without spin, by our plane-wave PAW DFT code. That relaxed the cell's atoms again at its volume, to 0.003 eV/Å, and found its force constants by perturbation theory, at 500 eV and Γ. They were interpolated to 4×4×4 wavevectors, with the long-ranged forces of the Born charges. A mode's diffusivity sums its couplings to the others by the heat flux, and we gave that sum's delta function a Gaussian's standard deviation of 1.7 meV, which is four spacings of the lower half of the modes. The modes have Bose–Einstein statistics, and the structure is frozen at every temperature. Anharmonicity, the long free paths of sound waves, any electrons' heat and a film's interfaces are left out.", "known_error": "It usually reads low, and it failed its check on films. For about 55 bulk oxide glasses at room temperature, it gave a median 0.8 of the measured value, and 0.65 to 1.1 for eight in ten. About a quarter of those were measured as diffusivities, which we multiplied by our own heat capacities. For 19 oxide and nitride films the median was 0.8 too, but that range was 0.5 to 1.6, and it predicted the changes between one laboratory's films no better than assuming none. In–Zn and In–Ga–Zn oxides read 0.45 to 0.75, and no oxide of Hf or Zr could be checked. Other temperatures are nearly unchecked, and the cold values can be much lower still, as Si₃N₄'s was at 100 K.", "cautions": ["Some of these results are doubtful; see the notes after them."], "at_300_k_w_per_m_k": 1.25, "along_x_y_and_z_at_300_k_w_per_m_k": [1.26, 1.3, 1.19], "by_temperature_w_per_m_k": {"100 K": 0.479, "150 K": 0.761, "200 K": 0.974, "250 K": 1.13, "300 K": 1.25, "400 K": 1.41, "500 K": 1.51, "600 K": 1.58}, "notes_on_the_results": {"cautions": ["In this cell, halving or doubling the Gaussian changes the value at 100 K by 13%."]}}, "dielectric_response": {"method": "Perturbation theory in r²SCAN+rVV10 by our DFT code, on a shifted 2×2×2 mesh, with the ions' part from the harmonic modes at Γ. One soft mode can dominate that part in a cell.", "known_error": "These weren't themselves checked against measurements. In 356 oxide cells both constants were a median 2% above those of a method in VASP, whose static constant erred by about 25% against measured oxides. That one was 1.6 to 1.8 times too high for five of nine films with much La or Zr, and only 0.4 to 0.6 of the four highest measured constants, those of Nb₂O₅, SrTa₂O₆, LaLuO₃ and a bismuth borate.", "electronic_dielectric_constant": 3.36, "static_dielectric_constant": 6.99, "mean_born_charges_e": {"N": -2.26, "O": -1.89, "Si": 3.28}}, "run_times": ["r²SCAN+rVV10 relaxation, perturbation theory with a field and Allen–Feldman sums in our DFT code (100 atoms): 343 s on 16 vCPUs (AMD EPYC)."]}